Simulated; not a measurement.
{"subject": "A step of wet etching: the Al–O bond of Al(OH)₂(H₂O)–OSi(OH)₃, attacked in water by HBr, with 3 further water molecules", "context": "The cluster is a free molecule that stands for one site of a silicate of Al, with no lattice to hold it. A metal starts with at most four neighbours here, fewer than it has in many solids, and so may react far more easily than its film. Its levels include its uptake of water, which is taken to be fast, so they aren't like for like with a nonmetal's. It can take up only the case's own few waters, which it shares with any second metal, so it may still have too few. The etchant is met in hydrobromic acid. Clusters and etchants are crossed systematically, so this needn't be a workable etch, and one step's rate isn't a film's etch rate.", "cluster_smiles": "O[Si](O)(O)[O:2][Al:1]([OH])([OH])<-[OH2]", "etchant_smiles": "[BrH:3]", "numbered_atoms": "1 is the centre, 2 leaves it, and 3 or an atom like it attacks. Protons on N, O, S and halogens are free to move, so the names are of the starting forms.", "total_charge": 0, "method": {"search": "A learned potential (OrbMol-v2), with a correction for the solvent that we fitted to DFT, searched at random for the complexes, intermediates and saddles, with protons passing directly or by way of the other molecules. It kept only paths on which the named etchant breaks the named bond, though a water may bind the centre too, and which leave the cluster's other bonds whole. So an attack by another of the molecules, on another bond or on a capping group may be faster. It also left out structures with a further bridge to a metal, which can be much lower. Most of that search ran on a quicker network that we taught to copy the potential, which then refined the lowest. A second search tried more of the waters on each metal, and other ways of sharing them and their protons, at the minima and saddles of the likelier paths, and a third did so again at those that then seemed to decide the barrier. DFT converged those that seemed clearly lower, and ωB97M-V chose among them. B3LYP-D4 binds each of a metal's ligands about 10 kJ/mol more weakly than ωB97M-V. That, and its liking for H₃O⁺, were then allowed for in choosing those forms, the paths and the side wells. All structures are closed shells, so no path by way of radicals, or of the solid's own electrons and holes, was searched.", "structures_and_vibrations": "B3LYP-D4 in PySCF, in a C-PCM continuum of water with SMD's radii (but at least 2 Å for metals), then converged the lowest candidates, followed each saddle downhill to both its ends by relaxations in short steps, and gave the vibrations, by differences of its forces. Its basis is def2-SVP on H to F, and def2-TZVP on heavier atoms without the main groups' f functions, with diffuse functions on N, chalcogens and halogens. Every structure, vibration and energy here is from DFT or beyond. ", "energies": "Final energies are single points by PySCF, in the def2-TZVPD basis with density fitting, in SMD's continuum of water at 25 °C, with SMD18's radii for Br and I and at least 2 Å for each metal. Elements past Kr have def2's scalar-relativistic core potentials, and there is no other relativity, no spin–orbit coupling and no counterpoise correction. The second continuum is C-PCM, with 1.2 times the van der Waals radii (1.32 Å for H, and at least 2.4 Å for metals) and no surface tensions. The values in a vacuum are on the same structures. There most ions with two or more negative charges don't bind their last electrons, which only the basis holds in. CCSD(T) is a composite estimate of its basis limit in a vacuum, with ωB97M-V's solvation energy added: Hartree–Fock in quadruple zeta, MP2's correlation extrapolated from triple and quadruple zeta (both by PySCF), and Psi4's DLPNO-CCSD(T) less its local MP2 in triple zeta, with its normal cut-offs, but for a tight one on pairs and looser ones on triples. The bases are jun-cc-pV(n+d)Z for H, B to F and Al to Cl, cc-pwCVnZ for the d block, and aug-cc-pwCVnZ less its highest diffuse shell for the heavier p block, with core potentials from Cu on. The d block's outer cores and the heavier p block's d shells are correlated, and other cores are frozen. On 14 small reactions of ours, the local approximation was 0.014 eV (0.6% of their mean size) from canonical CCSD(T) on average, and at most 0.04 eV (3%), and bound every complex a little too weakly.", "charges_and_bond_orders": "Charges, Wiberg's bond orders (both in intrinsic atomic orbitals) and frontier levels are ωB97M-V's in SMD. Atoms are numbered by their lines in that point's own structure, and angles are in degrees.", "free_energies": "A free energy adds to each method's energy the zero-point and thermal terms of a rigid rotor and harmonic oscillator, with Grimme's free-rotor entropy for soft modes, at 1 mol/L. Each state is the lowest arrangement that was found for it, with no symmetry number or entropy of conformers, so values are for one bond. Changes of conformer and of hydrogen bonds, the moves of protons away from an intermediate's centre or within the reactants' and products' complexes, and a metal's uptake of water are all taken to be fast.", "barriers_and_rates": "The barrier is the largest rise in free energy along the path, from the separate reactants, their complex, or any intermediate that is reached before that rise's top. B3LYP-D4, with estimated thermal terms, judges which minima off the path are so reached. But where such a minimum seemed deep enough to raise the barrier, and its way in lay within about 30 kJ/mol of that top, ωB97M-V at 25 °C settles it for all methods. Every method's barrier is along the path that is lowest by ωB97M-V, which needn't be its own lowest. Rates are Eyring's, with no tunnelling or recrossing. The continuum is that of pure water at 25 °C at every temperature, which is a rough stand-in for a hot or concentrated bath, and its own entropy is counted in the energy. Bringing molecules together costs a gas's entropy here, so a barrier from the separate reactants probably grows too fast with temperature, by roughly 15 kJ/mol in 100 K, and these rates give no reliable activation energy."}, "known_errors": "These calculations missed their check against measurements, in every method. On 31 measured rates of molecules in water, ωB97M-V's barriers are 13 kJ/mol (17%) off on average, which is over a hundredfold in rate. It orders 49 of 53 clearly different pairs of molecules' rates rightly, but its differences are about as far off as the measured ones are large. Against 19 etch rates of Si, Ge and their compounds, each taken as one site's barrier, it's 27 kJ/mol (30%) off, and orders only 16 of 21 clear pairs rightly, so it doesn't predict selectivities. Its 22 activation energies are 30 kJ/mol (51%) too low on average. No molecule tested an oxidation, fluoride's attack on Si, or any bond of Si or Ge but Si–O, and nothing tested HfO₂, ZrO₂, a low-k film or any III–V compound but AlN. For metals, ωB97M-V's barriers are 15 kJ/mol (29%) too low on average for eight exchanges on dissolved Al and Ga. Against nine etch rates of metals' oxides they are 44 (54%) too low, and order only 8 of 14 clear pairs rightly. In our own tests, three new searches in place of the one, with an earlier and less thorough way of following them up, moved 102 barriers by 4 kJ/mol (6%) on average, 13 of them by over 10, and by at most 26. Converging and vibrating the structures again in a triple-zeta basis on every atom moved 21 smaller cases' barriers by 1.2 kJ/mol (1.4%) on average, and by at most 4. The forces leave out the grid's response. Adding it, on a finer grid, moved 34 structures' free energies by 0.3 kJ/mol on average (0.4% of a typical barrier), and by at most 3.", "separate_reactants": {"about": "The zero of every level is the cluster alone at 1 mol/L, and the etchant together with its waters at 1 mol/L, each in the continuum. That leaves out the coming together of Br⁻ and H₃O⁺ from a dilute bath, whose free energy is +25 kJ/mol by ωB97M-V at 1 mol/L, from three waters round each. Its metal has taken up no more water there, so the other levels include any that it then binds.", "cluster": {"centre": "Al2", "centre's_charge": 1.58, "centre's_neighbours": [{"atoms": "Al2–O5", "group": "O(Si), which leaves", "length_ang": 1.746, "bond_order": 0.56, "charge": -1.08, "hydrogen_bonds_accepted": 0}, {"atoms": "Al2–O1", "group": "OH", "length_ang": 1.735, "bond_order": 0.66, "charge": -0.99, "hydrogen_bonds_accepted": 0, "angle_from_the_leaving_atom": 117}, {"atoms": "Al2–O3", "group": "OH", "length_ang": 1.735, "bond_order": 0.66, "charge": -0.99, "hydrogen_bonds_accepted": 0, "angle_from_the_leaving_atom": 111}, {"atoms": "Al2–O4", "group": "OH₂", "length_ang": 1.889, "bond_order": 0.37, "charge": -0.72, "hydrogen_bonds_accepted": 0, "angle_from_the_leaving_atom": 98}], "highest_filled_eV": -10.998, "lowest_empty_eV": 0.437}, "etchant_with_its_waters": {"molecules": "Br⁻ + H₃O⁺ + 2 H₂O", "highest_filled_eV": -9.061}}, "mechanism": "binding first: the metal takes a new group, beside its waters or in place of one, and the bond breaks afterwards", "lowest_path_found": [{"point": "the reactants' complex", "molecules": "AlSiH₁₂O₉⁺ + Br⁻ + H₂O", "free_energy_at_25_C_kJ_per_mol": {"ωB97M-V": -41.5, "PBE0-D3(BJ)": -27.7, "r²SCAN-D4": -36.2, "LC-ωPBE-D3(BJ)": -35.4, "ωB97M-V in C-PCM": -53.7}, "energy_without_thermal_terms_by_ωB97M-V_kJ_per_mol": -115.7, "centre": "Al6", "centre's_charge": 1.46, "centre's_neighbours": [{"atoms": "Al6–O5", "group": "O(Si), which leaves", "length_ang": 1.79, "bond_order": 0.49, "charge": -1.08, "hydrogen_bonds_accepted": 0}, {"atoms": "Al6–O7", "group": "OH", "length_ang": 1.789, "bond_order": 0.58, "charge": -1.01, "hydrogen_bonds_accepted": 0, "angle_from_the_leaving_atom": 177}, {"atoms": "Al6–O8", "group": "OH₂", "length_ang": 2.003, "bond_order": 0.31, "charge": -0.7, "hydrogen_bonds_accepted": 0, "angle_from_the_leaving_atom": 87}, {"atoms": "Al6–O11", "group": "OH₂", "length_ang": 1.953, "bond_order": 0.35, "charge": -0.71, "hydrogen_bonds_accepted": 0, "angle_from_the_leaving_atom": 88}, {"atoms": "Al6–O12", "group": "OH₂", "length_ang": 2.006, "bond_order": 0.32, "charge": -0.7, "hydrogen_bonds_accepted": 0, "angle_from_the_leaving_atom": 89}, {"atoms": "Al6–O13", "group": "OH₂", "length_ang": 2.002, "bond_order": 0.32, "charge": -0.7, "hydrogen_bonds_accepted": 0, "angle_from_the_leaving_atom": 89}]}, {"point": "saddle 1", "what": "Between the two ends of its descents, Al6–Br10 forms, H22 moves from O7 to O11, H24 moves from O12 to O5 and H25 moves from O11 to O12.", "unstable_mode_per_cm": "613i", "that_mode_mostly_changes": ["O5–H24", "O12–H24"], "free_energy_at_25_C_kJ_per_mol": {"ωB97M-V": 12.4, "PBE0-D3(BJ)": 7.6, "r²SCAN-D4": 4.2, "LC-ωPBE-D3(BJ)": 9.3, "ωB97M-V in C-PCM": 1.1}, "energy_without_thermal_terms_by_ωB97M-V_kJ_per_mol": -46.5, "centre": "Al6", "centre's_charge": 1.39, "centre's_neighbours": [{"atoms": "Al6–O5", "group": "OH(Si), which leaves", "length_ang": 1.891, "bond_order": 0.39, "charge": -0.95, "hydrogen_bonds_accepted": 0}, {"atoms": "Al6–O7", "group": "OH", "length_ang": 1.764, "bond_order": 0.59, "charge": -0.93, "hydrogen_bonds_accepted": 1, "angle_from_the_leaving_atom": 96}, {"atoms": "Al6–O8", "group": "OH₂", "length_ang": 1.859, "bond_order": 0.41, "charge": -0.73, "hydrogen_bonds_accepted": 0, "angle_from_the_leaving_atom": 89}, {"atoms": "Al6–O9", "group": "OH", "length_ang": 1.762, "bond_order": 0.59, "charge": -0.93, "hydrogen_bonds_accepted": 1, "angle_from_the_leaving_atom": 94}, {"atoms": "Al6–Br10", "group": "Br", "length_ang": 2.727, "bond_order": 0.49, "charge": -0.64, "hydrogen_bonds_accepted": 0, "angle_from_the_leaving_atom": 172}], "other_changing_bonds": [{"atoms": "O5–H24", "length_ang": 1.21, "bond_order": 0.41}, {"atoms": "O11–H25", "length_ang": 1.566, "bond_order": 0.17}, {"atoms": "O12–H24", "length_ang": 1.211, "bond_order": 0.42}, {"atoms": "O12–H25", "length_ang": 1.021, "bond_order": 0.66}], "other_imaginary_modes_counted_as_real_per_cm": ["13i"]}, {"point": "intermediate 1", "what": "an intermediate with the bond whole, and a new group other than water on the metal", "molecules": "AlSiH₈O₇Br + 3 H₂O", "free_energy_at_25_C_kJ_per_mol": {"ωB97M-V": 12.3, "PBE0-D3(BJ)": 12.3, "r²SCAN-D4": 11.2, "LC-ωPBE-D3(BJ)": 12.6, "ωB97M-V in C-PCM": 2.3}, "energy_without_thermal_terms_by_ωB97M-V_kJ_per_mol": -58.2, "centre": "Al6", "centre's_charge": 1.37, "centre's_neighbours": [{"atoms": "Al6–O5", "group": "OH(Si), which leaves", "length_ang": 1.968, "bond_order": 0.33, "charge": -0.87, "hydrogen_bonds_accepted": 0}, {"atoms": "Al6–O7", "group": "OH₂", "length_ang": 1.863, "bond_order": 0.41, "charge": -0.72, "hydrogen_bonds_accepted": 0, "angle_from_the_leaving_atom": 87}, {"atoms": "Al6–O8", "group": "OH", "length_ang": 1.763, "bond_order": 0.59, "charge": -0.94, "hydrogen_bonds_accepted": 1, "angle_from_the_leaving_atom": 91}, {"atoms": "Al6–O9", "group": "OH", "length_ang": 1.763, "bond_order": 0.58, "charge": -0.93, "hydrogen_bonds_accepted": 1, "angle_from_the_leaving_atom": 90}, {"atoms": "Al6–Br10", "group": "Br", "length_ang": 2.588, "bond_order": 0.59, "charge": -0.59, "hydrogen_bonds_accepted": 0, "angle_from_the_leaving_atom": 173}]}, {"point": "saddle 2", "what": "Between the two ends of its descents, Al6–O5 breaks.", "unstable_mode_per_cm": "86i", "that_mode_mostly_changes": ["O5–Al6"], "free_energy_at_25_C_kJ_per_mol": {"ωB97M-V": 25.9, "PBE0-D3(BJ)": 27.3, "r²SCAN-D4": 25.7, "LC-ωPBE-D3(BJ)": 27.4, "ωB97M-V in C-PCM": 15.7}, "energy_without_thermal_terms_by_ωB97M-V_kJ_per_mol": -48.1, "centre": "Al6", "centre's_charge": 1.34, "centre's_neighbours": [{"atoms": "Al6–O5", "group": "OH(Si), which leaves", "length_ang": 2.499, "bond_order": 0.15, "charge": -0.87, "hydrogen_bonds_accepted": 0}, {"atoms": "Al6–O7", "group": "OH", "length_ang": 1.751, "bond_order": 0.61, "charge": -0.94, "hydrogen_bonds_accepted": 1, "angle_from_the_leaving_atom": 78}, {"atoms": "Al6–O8", "group": "OH", "length_ang": 1.758, "bond_order": 0.59, "charge": -0.93, "hydrogen_bonds_accepted": 1, "angle_from_the_leaving_atom": 77}, {"atoms": "Al6–O9", "group": "OH₂", "length_ang": 1.835, "bond_order": 0.42, "charge": -0.75, "hydrogen_bonds_accepted": 0, "angle_from_the_leaving_atom": 83}, {"atoms": "Al6–Br10", "group": "Br", "length_ang": 2.423, "bond_order": 0.74, "charge": -0.5, "hydrogen_bonds_accepted": 0, "angle_from_the_leaving_atom": 177}]}, {"point": "the products' complex", "molecules": "SiH₄O₄ + AlH₄O₃Br + 3 H₂O", "free_energy_at_25_C_kJ_per_mol": {"ωB97M-V": 6.7, "PBE0-D3(BJ)": -1.2, "r²SCAN-D4": 1.8, "LC-ωPBE-D3(BJ)": 3.8, "ωB97M-V in C-PCM": 3.6}, "energy_without_thermal_terms_by_ωB97M-V_kJ_per_mol": -60.6, "centre": "Al6", "centre's_charge": 1.37, "centre's_neighbours": [{"atoms": "Al6–O5", "group": "OH(Si), which leaves", "length_ang": 4.403, "bond_order": 0, "charge": -0.94, "hydrogen_bonds_accepted": 0}, {"atoms": "Al6–O7", "group": "OH", "length_ang": 1.744, "bond_order": 0.61, "charge": -0.94, "hydrogen_bonds_accepted": 1}, {"atoms": "Al6–O8", "group": "OH", "length_ang": 1.744, "bond_order": 0.6, "charge": -0.93, "hydrogen_bonds_accepted": 1}, {"atoms": "Al6–O9", "group": "OH₂", "length_ang": 1.824, "bond_order": 0.44, "charge": -0.76, "hydrogen_bonds_accepted": 0}, {"atoms": "Al6–Br10", "group": "Br", "length_ang": 2.34, "bond_order": 0.84, "charge": -0.44, "hydrogen_bonds_accepted": 0}]}], "barrier": {"at_25_C_kJ_per_mol": {"ωB97M-V": 67.4, "PBE0-D3(BJ)": 55.1, "r²SCAN-D4": 61.9, "LC-ωPBE-D3(BJ)": 62.8, "ωB97M-V in C-PCM": 69.5}, "range_over_the_methods_kJ_per_mol": 14.4, "that_range_as_percent_of_ωB97M-V's_barrier": 21, "by_ωB97M-V_it_runs": "from the reactants' complex to saddle 2", "its_parts_by_ωB97M-V_kJ_per_mol": {"energy_in_a_vacuum": 29.2, "the_continuum": 38.4, "zero_point_energy": -3.9, "thermal_enthalpy": -3.2, "minus_T_times_entropy": 7.0}, "the_same_rise_by_the_structures'_B3LYP-D4_kJ_per_mol": 55.1}, "rates": [{"celsius": 25, "barrier_by_ωB97M-V_kJ_per_mol": 67.4, "log10_of_the_rate_per_second_with_1_mol_per_L_of_etchant_with_its_parts_together": {"ωB97M-V": 1.0, "PBE0-D3(BJ)": 3.1, "r²SCAN-D4": 1.9, "LC-ωPBE-D3(BJ)": 1.8, "ωB97M-V in C-PCM": 0.6}}, {"celsius": 80, "barrier_by_ωB97M-V_kJ_per_mol": 68.8, "log10_of_the_rate_per_second_with_1_mol_per_L_of_etchant_with_its_parts_together": {"ωB97M-V": 2.7, "PBE0-D3(BJ)": 4.5, "r²SCAN-D4": 3.5, "LC-ωPBE-D3(BJ)": 3.4, "ωB97M-V in C-PCM": 2.4}}], "net_reaction": {"about": "That bond's reaction with the neutral reagent, between separate molecules in the continuum with no explicit water, each at 1 mol/L but for water, which is pure. Against eight measured equilibria, ωB97M-V's net reactions are 28 kJ/mol (109%) too favourable for the four in which HF replaces a borate's OH, and 6 (47%) off on average for the rest.", "smiles": "Br + [OH][Al]([OH])(<-[OH2])[O][Si](O)(O)O >> O[Si](O)(O)O + [OH][Al]([OH])(<-[OH2])[Br]", "free_energy_at_25_C_kJ_per_mol": {"ωB97M-V": -20.6, "PBE0-D3(BJ)": -23.7, "r²SCAN-D4": -18.3, "LC-ωPBE-D3(BJ)": -21.4, "CCSD(T)": -19.5, "ωB97M-V in C-PCM": -10.6}, "energy_without_thermal_terms_by_ωB97M-V_kJ_per_mol": -14.2}, "starts_in_the_search": 11461, "series": ["M(OH)₂(H₂O)–OSi(OH)₃, in which what changes is the element M", "Al(OH)₂(H₂O)–OSi(OH)₃ with each etchant"], "structures_ang": {"the separate cluster": ["O 0.134 1.216 2.750", "Al 0.740 0.417 1.334", "O 2.472 0.324 1.316", "O 0.028 -1.332 1.302", "O 0.112 0.955 -0.204", "Si -0.574 0.390 -1.535", "O 0.335 0.539 -2.889", "O -0.872 -1.205 -1.175", "O -1.940 1.174 -1.977", "H -0.822 1.285 2.871", "H 2.945 0.291 2.158", "H -0.344 -1.583 0.410", "H 0.518 -2.089 1.665", "H 1.223 0.153 -2.888", "H -1.303 -1.795 -1.811", "H -2.653 1.261 -1.327"], "the reactants' complex": ["O 2.544 0.163 0.314", "Si 1.584 -1.185 0.194", "O 1.800 -2.224 1.444", "O 2.098 -1.952 -1.181", "O 0.101 -0.648 0.090", "Al -0.970 0.784 0.172", "O -2.075 2.183 0.317", "O -2.404 -0.471 0.788", "O 0.391 -0.812 -3.165", "Br -0.871 -1.909 3.398", "O -1.421 0.470 -1.701", "O -0.452 1.031 2.094", "O 0.580 1.945 -0.337", "H 3.502 0.101 0.188", "H 1.072 -2.216 2.108", "H 2.021 -2.918 -1.223", "H -2.166 2.749 -0.461", "H -3.217 -0.047 1.110", "H 1.037 -1.240 -2.562", "H 0.920 -0.219 -3.721", "H -0.734 0.012 -2.272", "H -2.103 -1.074 1.509", "H -1.814 1.186 -2.224", "H -0.500 0.206 2.642", "H -0.959 1.708 2.571", "H 1.453 1.536 -0.125", "H 0.585 2.842 0.032"], "saddle 1": ["O -0.587 3.077 0.358", "Si 0.218 1.876 1.097", "O -0.511 1.316 2.461", "O 1.703 2.372 1.563", "O 0.276 0.566 0.107", "Al -0.804 0.022 -1.347", "O 0.539 -0.364 -2.423", "O -1.442 -1.382 -0.308", "O -1.710 1.532 -1.397", "Br -2.515 -1.008 -3.204", "O 2.230 -2.197 -1.515", "O 1.704 -1.254 0.820", "O -1.639 -1.178 2.234", "H -1.160 2.714 -0.380", "H -0.631 1.891 3.232", "H 2.247 2.875 0.939", "H 0.252 -0.650 -3.302", "H -1.518 -1.325 0.717", "H 3.123 -2.008 -1.842", "H -2.425 1.604 -2.042", "H -2.179 -1.905 -0.666", "H 1.633 -1.515 -1.944", "H -1.083 -1.828 2.691", "H 1.005 -0.324 0.484", "H 2.019 -1.682 -0.052", "H -1.240 -0.299 2.440", "H 2.494 -0.927 1.281"], "intermediate 1": ["O -2.075 -1.207 1.707", "Si -2.163 -0.884 0.116", "O -2.364 -2.195 -0.809", "O -3.391 0.175 -0.065", "O -0.711 -0.179 -0.357", "Al 0.948 -0.930 -1.101", "O 1.564 -1.022 0.656", "O 1.257 0.554 -2.000", "O 0.042 -2.309 -1.722", "Br 3.221 -1.970 -1.772", "O -0.322 2.047 0.927", "O 1.651 2.842 -0.650", "O 0.238 0.005 2.631", "H -1.296 -0.857 2.199", "H -1.500 -2.454 -1.259", "H -3.698 0.385 -0.960", "H 2.470 -1.303 0.859", "H 2.024 0.498 -2.587", "H 0.548 -3.051 -2.079", "H -1.076 2.657 0.949", "H -0.564 0.734 0.074", "H 1.524 2.022 -1.205", "H 0.399 2.496 0.400", "H 1.113 -0.642 1.482", "H 1.449 3.585 -1.238", "H 0.094 0.918 2.285", "H 0.617 0.087 3.520"], "saddle 2": ["O -2.062 1.424 0.094", "Si -1.863 0.094 -0.840", "O -3.305 -0.538 -1.282", "O -1.118 0.400 -2.256", "O -0.942 -0.904 0.094", "Al 0.650 -0.042 1.816", "O 1.060 -1.744 1.777", "O -0.876 0.679 2.307", "O 1.358 0.856 0.380", "Br 2.114 0.770 3.568", "O 0.904 -2.720 -0.690", "O 0.189 3.124 -0.122", "O 1.509 -0.390 -1.918", "H -1.712 1.274 1.026", "H -4.010 -0.588 -0.619", "H -0.151 0.215 -2.289", "H 1.740 -2.029 2.403", "H -0.849 1.257 3.082", "H -0.500 -1.679 -0.325", "H 0.990 1.779 0.171", "H 1.431 -1.341 -1.658", "H 1.114 -2.541 0.267", "H 0.881 -3.680 -0.810", "H 0.377 3.499 -0.997", "H -0.718 2.753 -0.187", "H 1.505 0.384 -0.498", "H 2.283 -0.312 -2.495"], "the products' complex": ["O -1.916 1.082 0.136", "Si -2.073 0.018 -1.102", "O -3.557 0.208 -1.769", "O -1.057 0.370 -2.332", "O -1.899 -1.513 -0.565", "Al 1.209 0.216 2.032", "O 1.694 -1.455 1.907", "O -0.516 0.380 2.221", "O 1.572 1.050 0.451", "Br 2.403 1.381 3.673", "O 0.593 -2.528 -0.273", "O 0.007 3.025 -0.120", "O 1.487 -0.440 -1.690", "H -1.435 0.776 0.967", "H -4.319 0.295 -1.177", "H -0.107 0.132 -2.214", "H 2.626 -1.695 2.001", "H -0.963 0.017 2.997", "H -0.997 -1.905 -0.436", "H 1.026 1.877 0.209", "H 1.289 -1.340 -1.320", "H 1.019 -2.242 0.584", "H 0.738 -3.482 -0.358", "H 0.108 3.359 -1.025", "H -0.807 2.466 -0.133", "H 1.623 0.480 -0.383", "H 2.250 -0.533 -2.280"]}, "run_times": ["search by a learned potential (OrbMol-v2) plus a model of solvation (27 atoms): 549 s on 32 vCPUs (AMD EPYC).", "convergence of saddles, with the descents to their ends, by B3LYP-D4 in C-PCM water, in PySCF, 2 runs (27 atoms): 681 to 1,006 s each on 16 vCPUs (AMD EPYC).", "relaxation of the lowest candidates by B3LYP-D4 in C-PCM water, in PySCF, 4 runs (27 atoms): 280 to 500 s each on 16 vCPUs (AMD EPYC, Intel Xeon).", "search by a learned potential (OrbMol-v2) plus a model of solvation, 6 runs (11 to 27 atoms): 127 to 1,097 s each on 16 vCPUs (AMD EPYC, Intel Xeon).", "vibrations by B3LYP-D4 in C-PCM water, in PySCF, 6 runs (27 atoms): 484 to 1,070 s each on 32 vCPUs (AMD EPYC, Intel Xeon).", "def2-TZVPD single points in PySCF, in four functionals in SMD water, and in ωB97M-V also in C-PCM and a vacuum, 6 runs (27 atoms): 619 to 868 s each on 8 vCPUs (AMD EPYC, Intel Xeon).", "relaxation of the lowest candidates by B3LYP-D4 in C-PCM water, in PySCF (16 atoms): 190 s on 8 vCPUs (AMD EPYC).", "vibrations by B3LYP-D4 in C-PCM water, in PySCF (16 atoms): 237 s on 16 vCPUs (AMD EPYC).", "relaxation of the lowest candidates by B3LYP-D4 in C-PCM water, in PySCF, 4 runs (2 to 11 atoms): 16 to 160 s each on 4 vCPUs (AMD EPYC).", "vibrations by B3LYP-D4 in C-PCM water, in PySCF, 4 runs (2 to 11 atoms): 7 to 268 s each on 4 vCPUs (AMD EPYC, Intel Xeon).", "search by a learned potential (OrbMol-v2) plus a model of solvation, 3 runs (2 to 9 atoms): 18 to 210 s each on 4 vCPUs (AMD EPYC, Intel Xeon).", "def2-TZVPD single points in PySCF, in four functionals in SMD water, and in ωB97M-V also in C-PCM and a vacuum, 5 runs (2 to 16 atoms): 16 to 324 s each on 4 vCPUs (AMD EPYC, Intel Xeon)."]}